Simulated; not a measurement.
{"formula": "Na", "space_group": "Im-3m", "property": "a first look at the mean thermal expansion and, from orthorhombic up, each axis's", "method": {"name": "quasi-harmonic phonons in a learned potential, starting from the crystal as relaxed in r²SCAN", "program": "the learned potential PET-OMat", "settings": {"potential": "PET-OMat"}, "run_in": "PET-OMat", "by_quantity": ["bulk modulus: PET-OMat, Reuss's bound at 300 K, on a structure that the potential relaxed and DFT didn't", "Grüneisen parameter, linear thermal expansion: PET-OMat, quasi-harmonic to first order, on a structure that the potential relaxed and DFT didn't, at 300 K", "heat capacity: PET-OMat, quasi-harmonic to first order, at constant pressure, on a structure that the potential relaxed and DFT didn't, at 300 K"], "in_general": "The potential, not DFT, relaxes the crystal, whose phonons are calculated with it pulled and pushed. Grüneisen's relation gives the expansion, at the volume of 0 K. A potential's phonons can change erratically with strain. Which axis expands most is often wrong. The potential gives the forces and stresses. Our own scripts relax the crystal and take its compliance and force constants by finite differences, phonopy interpolates those, and the scripts sum over the modes.", "caveats": ["This first-order formula was chosen here over the full quasi-harmonic one because it matched measured expansions better, and this crystal may have been among those compared."]}, "notes": ["Thermal expansion, quasi-harmonic to first order, in the learned potential PET-OMat, which learned PBE. The potential itself relaxed the crystal, to 37.03 Å³ per atom, and every value here is for that structure, which DFT didn't relax. The phonons are on a dense mesh, with the crystal pulled and pushed a little. It leaves out electrons, spins, defects, melting and other changes of phase, and any anharmonicity beyond the modes' shift with strain."], "structure": {"cell": {"a": 4.224}, "sites": [["Na", "2a", 0, 0, 0]], "relaxed_in": "r²SCAN", "starting_structure": "a measured one from the Crystallography Open Database"}, "values": {"mean_linear_thermal_expansion_at_300_K_by_a_learned_potential_in_10⁻⁶/K": 64.5, "mean_linear_thermal_expansion_from_300_to_1000_K_by_a_learned_potential_in_10⁻⁶/K": null, "mean_Grüneisen_parameter_at_300_K_by_a_learned_potential": 1.36, "thermal_pressure_coefficient_at_300_K_by_a_learned_potential_in_MPa/K": 1.48, "Reuss_bulk_modulus_at_300_K_by_a_learned_potential_in_GPa": "6.5 (and 8.0 at 0 K without vibrations)", "heat_capacity_at_constant_pressure_at_300_K_by_a_learned_potential_in_J/(K·mol_of_atoms)": 26.5, "thermal_expansion_along_a_at_300_K_by_a_learned_potential_in_10⁻⁶/K": 64.5, "thermal_expansion_along_b_at_300_K_by_a_learned_potential_in_10⁻⁶/K": 64.5, "thermal_expansion_along_c_at_300_K_by_a_learned_potential_in_10⁻⁶/K": 64.5}, "notes_on_the_results": {"notes": ["At 300 K the mean linear coefficient is 64.5 × 10⁻⁶/K. The mean coefficient is 57.4 at 100 K and 63.3 at 200 K. By 400 K its mean length has changed by over 1.7%, beyond which this first-order theory isn't trusted. At face value, and if the crystal stays solid, it gives an average of 65.2 from 300 to 1000 K, which isn't counted as a result. The modes and the stiffness are kept as at 0 K, so a real crystal's coefficient usually rises further when hot.", "At 300 K the coefficient is the mean Grüneisen parameter, 1.36, times the heat capacity, 1.09 J/(K cm³), over three times the bulk modulus, 7.7 GPa by Reuss's bound, all at the volume that zero-point motion gives at 0 K. The first two multiply to the thermal pressure coefficient, by which the pressure rises at fixed volume: 1.48 MPa/K.", "The lowest third of the modes, at 48 cm⁻¹ on average, have a Grüneisen parameter of 1.31, and add 20.9 × 10⁻⁶/K to the mean coefficient. For the middle third (86 cm⁻¹) those are 1.26 and 19.9, and for the highest (114 cm⁻¹) 1.51 and 23.6.", "Zero-point motion changes the static crystal's volume by +1.18%, and warming to 300 K by a further +4.91%. That takes the bulk modulus from the static crystal's 8.0 GPa to 6.5. The heat capacity at 300 K is 24.6 J/(K·mol of atoms) at constant volume, and 26.5 at constant pressure."]}, "run_times": {"this_calculation": ["The learned potential PET-OMat, relaxation (1 atom): 13 s on 4 vCPUs (Intel Xeon).", "The learned potential PET-OMat, relaxation, and quasi-harmonic phonons in supercells (1-atom unit cell): 19 s on 4 vCPUs (Intel Xeon).", "Together these used 2.1 vCPU-minutes."]}}